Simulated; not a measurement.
{"formula": "NiAl", "space_group": "Pm-3m", "property": "relaxed structure and ground state", "method": {"name": "r²SCAN+D3", "program": "dft", "in_general": "The crystal is relaxed with density functional theory in a plane-wave PAW code, using r²SCAN+D3, with spin. That is r²SCAN, a meta-GGA functional, with the D3(BJ) correction for dispersion forces. DFT starts from a learned potential's guess (PET-MAD or PET-OMat) where that lies near the starting structure, and from the starting structure too where the guess goes far. A few collinear magnetic orders are tried wherever a moment survives, and the relaxation keeps the starting symmetry unless such an order lowers it. All this is at 0 K, for perfectly ordered crystals, without zero-point energy, spin–orbit coupling or a Hubbard U. D3 adds an attraction between pairs of atoms, whose strength goes by their elements and their numbers of neighbours. It is used with Becke–Johnson damping and without its three-body term. D4 has one, but its pair terms differ too, since they depend on charges and have other fitted numbers. In the binding between layers, chains or molecules, that difference outweighed the triples in about half of 38 crystals that we compared. For some elements the pairs' strength can change abruptly with the number of neighbours, which put steps of up to 75 meV per atom in the energies of their measured crystals as we scaled the cells. Such steps turned up with Cr, Mn, Fe, Co, Ni, Ge, Mo, Tc, Ru, Pd, In, Sn, W, Re, Tl and Pb, though seldom with some of them."}, "notes": ["The dispersion term of r²SCAN+D3 can change abruptly with an atom's number of neighbours. As we scaled measured crystals' cells, this put steps of up to 15 meV per atom in the energies of some with Ni. We didn't check this crystal or its elements' references for such a step. One could make its cell and energy wrong."], "structure": {"cell": {"a": 2.848}, "sites": [["Ni", "1a", 0, 0, 0], ["Al", "1b", 0.5, 0.5, 0.5]], "relaxed_in": "r²SCAN+D3", "starting_structure": "a measured one from the Crystallography Open Database", "before_relaxation": {"space_group": "Pm-3m", "cell": {"a": 2.881}, "sites": [["Ni", "1a", 0, 0, 0], ["Al", "1b", 0.5, 0.5, 0.5]]}}, "values": {"volume_Å3_per_atom": 11.55, "density_g_per_cm3": 6.16, "formation_energy_eV_per_atom": -0.694, "band_gap_eV": 0.0, "magnetic_order": "none"}, "measured": ["Measured at an unlisted temperature: a = 2.881 Å (Wyckoff, Crystal Structures, volume 1, 1963; COD 9008802). The relaxed volume is 3.4% smaller."], "notes_on_the_results": {"notes": ["Relaxed NiAl: space group Pm-3m, 2 atoms in the primitive cell, 11.55 Å³ per atom, 6.16 g/cm³", "Neighbours: Ni has 8 Al at 2.47 Å and 6 Ni at 2.85 Å. Al has 8 Ni at 2.47 Å and 6 Al at 2.85 Å.", "Formation energy: −0.694 eV per atom, from ferromagnetic fcc Ni (space group Fm-3m) and fcc Al (space group Fm-3m).", "Magnetism: no moments. No lower state came from starting with parallel spins.", "Band gap (r²SCAN+D3): none, so it is a metal. The density of states at the Fermi level, averaged over about 0.1 eV, is 0.39 per eV per atom."]}, "run_times": {"this_calculation": ["r²SCAN+D3 single point, 4 runs (2 atoms): from 1 s (2,916 k-points, light settings) to 4 s (2,916 k-points, spin-polarised, light settings) on 4 vCPUs (AMD EPYC), summing to 9 s.", "r²SCAN+D3 relaxation, 2 runs (2 atoms): 6 s (3,456 k-points, 5 steps) and 8 s (9,826 k-points, 4 steps) on 4 vCPUs (AMD EPYC).", "r²SCAN+D3 single point with band energies (2 atoms, 2,048 k-points, bands at 288 k-points): 2 s on 4 vCPUs (AMD EPYC).", "s-dftd3, D3 dispersion energies at several volumes (2 atoms): 1 s on 4 vCPUs (AMD EPYC).", "Together these used 1.7 vCPU-minutes."]}}